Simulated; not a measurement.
{"property": "capture of carriers at a defect's level", "host": "fluorite CeO₂", "formula": "CeO2", "space_group": "Fm-3m", "defect": "Sc on a site of Ce", "symbol": "Sc_Ce", "level": "(+2/+1)", "series": ["Capture at the levels of Sc_Ce in fluorite CeO₂", "Capture at the (+2/+1) level of Sc_Ce in fluorite CeO₂, alone and with a neighbouring defect", "Capture at the (+2/+1) level of defects on a site of Ce in fluorite CeO₂", "Capture at the (+2/+1) level of Sc on a cation's site, in several hosts"], "method": "Every value is calculated by DFT, and not measured, in our plane-wave PAW DFT code. Each is under its method's name: the screened hybrid HSE06; DD-r²SCAN, which is r²SCAN with a share of 1/ε∞ = 0.146 of unscreened exact exchange; the middle-range hybrid HISS; or plain r²SCAN, whose gap is too narrow. The cell has 120 sites, on r²SCAN's lattice, with one mean-value k-point and smooth cutoffs centred on 510 eV (HSE06 and HISS) and 540 eV (DD-r²SCAN and r²SCAN). Each charge's start came from a search of many sites, shapes and spins in r²SCAN and HSE06, on an earlier build. HSE06 relaxed those starts. To find two states that a downhill path joins, one charge's structure is then given the other charge and relaxed. Each method relaxed both states at those spins, and followed each along the line through the minima, with closed shells kept unpolarised. Lower electronic states were searched for at both minima's structures, and not at the other points. The points take a looser SCF tolerance than the default, which moved a test's energy by under 0.2 meV. Where the carrier leaves its orbital on the defect, the difference of the two curves is extended as a straight line. Levels have Kumagai and Oba's correction (Phys. Rev. B 89, 195205), and count from that method's own band edges. The ions beyond the cell are added, as a second vibration that a point charge displaces, to the relaxation energies, Huang–Rhys factors, light, barriers and cross-sections. Cross-sections follow Alkauskas, Yan and Van de Walle (Phys. Rev. B 90, 075202), on each method's anharmonic curves. All take HSE06's electron–phonon coupling with the bands within 26 meV of the edge, uncorrected for the cell's charge, and a point charge's Sommerfeld factor at HSE06's harmonic mean mass. That analysis is by our own code. There is no spin–orbit coupling, dispersion term, vibrational entropy or narrowing of the gap by vibrations.", "lab_check": {"result": "This kind missed most of the marks that were set before it was compared with measurements. Only its levels passed. The figures are HSE06's, mostly for Si, Ge and GaN, and no gate oxide or silicon nitride was checked.", "levels": "Passed in HSE06 and DD-r²SCAN, and missed in the other two. 55 of 57 were found, and missed by 0.13 eV on average (10% of the gap), and by up to 0.67. DD-r²SCAN's missed by 0.13, HISS's by 0.18 and r²SCAN's by 0.28. Differences within a host missed by 0.14 eV, which is 90% of their mean size, though those over 0.2 eV had the right sign in 93% of pairs. The only three in oxides (Ga₂O₃ and ZnO) were all about 0.4 eV too shallow (34 to 71% of their depth). HSE06's gaps of GaN and AlN are 8% too narrow, and the other hybrids' 5 to 16% too wide. Oxides' gaps may be further off.", "relaxation_energies": "Missed. 20 were too large by 0.17 eV on average (53% of the measured mean), as an offset and not a factor, and the other hybrids' were larger still. In GaN about 0.07 eV of that comes from how the measured ones are defined. Changes within a host were good to 28%, and those over 0.1 eV had the right sign in 96% of pairs. Ten phonon energies were 37% too low, largely as they leave out the ions beyond the cell.", "light": "Missed. All 16 energies were too low, by 0.45 eV on average (17%; DD-r²SCAN's missed by 12% and HISS's by 11%) and by up to 1.3 in ZnO, though changes over 0.2 eV within a host all had the right sign. Ten widths in GaN were within 11% on average, but their order was unreliable.", "cross_sections": "Missed badly. 30 of 44 got a value. The 16 that release under three times their relaxation energy were off by a median factor of 10, and by up to 10⁵. The other 14 were off by a median factor of about 6,000, and by up to 10¹⁰ or more, nearly all too low, as were all 7 at attractive centres.", "barriers": "Missed. The cross-sections' own had a value for only 11, which missed by 0.02 eV on average, or as much as their size. Of the 16 classical barriers on the curves, 8 were under 0.1 eV, and the rest were 0.12 to 2.3 eV. So a high barrier or a small cross-section here doesn't show that the real capture is slow."}, "known_error": "A random sample, of 69 levels of 25 defects, was repeated in HSE06 in a cell about twice as large, at one k-point. In gaps over 2 eV the levels moved by 0.3% of the gap on average, the relaxation energies by 1.5% of their mean and the barriers by 5% of theirs. In narrower gaps those were 1.3%, 7% and 27%, the last mostly in a few cases. Cross-sections typically moved under twofold, but at worst by over 10⁵ (in Ge). By the later, fuller set of those repeats, about one in nine distances between the minima, and one in seven Huang–Rhys factors, moved by 10% or more. Searching 26 crossings in all coordinates changed their barriers by about 20% of their mean, and lowered 5 by over 0.1 eV. In a small cell, VASP's HSE06 repeated 172 sums of the two relaxation energies to 0.3% of their mean in the wider gaps, and to 0.5% in the narrower. In one more it ended in another electronic state, and was 55% higher. A barrier that rests on an extended curve is rough. Searching 61 defects again, with three times the random moves, found a lower state at 7 of their 183 stable charges (4%).", "definitions": "Q is the mass-weighted distance along the straight line from the higher charge's minimum (x = 0) to the lower's (x = 1). A charge's relaxation energy is its energy at the other's structure above its own minimum. Its phonon energy is from the cell's curvature along Q about that minimum, and its Huang–Rhys factor counts the phonons in its relaxation. A barrier on the curves is the least classical energy at which the two states meet, with the carrier at its band's edge. Tunnelling or a crossing off the line can make a real activation energy far lower, and a repulsive centre's field adds to it. Marcus's is (released − λ)²/4λ, for the mean relaxation energy λ, where the two are within twofold. A capture is inverted if it releases more than the final charge's relaxation energy. Light's energies are vertical ones, between the level and that band's edge. They're given where they lie in the gap and both charges keep the carrier on the defect, and don't show that it glows. A width is at half height, for a Gaussian. It takes one vibration along the line for all those in the cell, and so is narrower than they would give wherever soft and stiff ones both take part. A cross-section is for direct capture by many phonons alone, into one final structure, and is the coefficient over √(3kT/m), with the density-of-states mass. It leaves out capture through excited or hydrogen-like states, other vibrations, Auger capture and light, so a real one can be far larger. The carrier is taken to be in its band, though many oxides trap holes by themselves. A host's atom between the sites, with an empty site beside it, has sometimes just swung aside by about 1 Å, with its bonds whole. A small v is a vacancy.", "notes_with_values_in_HSE06_unless_they_name_another_method": ["Some of these results are doubtful; see the notes after them."], "band_gap_eV": {"HSE06": 3.63, "DD-r²SCAN": 3.6, "HISS": 4.27, "r²SCAN": 2.23}, "level_above_valence_band_eV": {"HSE06": 0.64, "DD-r²SCAN": 0.72, "HISS": 1.1, "r²SCAN": 0.06}, "distance_between_the_minima_u½Å": {"HSE06": 3.1, "DD-r²SCAN": 2.92, "HISS": 3.77, "r²SCAN": 2.78}, "longest_move_of_an_atom_Å": {"HSE06": 0.36, "DD-r²SCAN": 0.32, "HISS": 0.26, "r²SCAN": 0.34}, "part_of_each_relaxation_energy_from_ions_beyond_the_cell_eV": 0.2, "states": [{"charge": 2, "net_spin_μB": 3, "structure_in_HSE06": "One Sc lies 0.38 Å from an 8-fold site of Ce, with 8 O at 2.15 to 2.57 Å.", "relaxation_is_a_rough_one_from_an_extended_curve_in": "HSE06, DD-r²SCAN and r²SCAN", "relaxation_energy_eV": {"HSE06": 0.96, "DD-r²SCAN": 0.9, "HISS": 1.21, "r²SCAN": 0.73}, "phonon_energy_meV": {"HSE06": 30, "DD-r²SCAN": 30, "HISS": 25, "r²SCAN": 26}, "Huang_Rhys_factor": {"HSE06": 28.0, "DD-r²SCAN": 26.0, "HISS": 43.0, "r²SCAN": 23.0}}, {"charge": 1, "net_spin_μB": 2, "structure_in_HSE06": "One Sc lies 0.33 Å from an 8-fold site of Ce, with 8 O at 2.15 to 2.76 Å.", "relaxation_energy_eV": {"HSE06": 1.41, "DD-r²SCAN": 1.33, "HISS": 1.26, "r²SCAN": 1.03}, "phonon_energy_meV": {"HSE06": 32, "DD-r²SCAN": 33, "HISS": 28, "r²SCAN": 31}, "Huang_Rhys_factor": {"HSE06": 40.0, "DD-r²SCAN": 37.0, "HISS": 41.0, "r²SCAN": 29.0}}], "electron_capture": {"reaction": "Sc_Ce(+2) + e⁻ → Sc_Ce(+1)", "centre": "attractive", "energy_released_eV": {"HSE06": 2.98, "DD-r²SCAN": 2.88, "HISS": 3.18, "r²SCAN": 2.18}, "barrier_rests_on_an_extended_curve_in": "HSE06, DD-r²SCAN, HISS and r²SCAN", "barrier_on_the_curves_eV": {"r²SCAN": "0.3 to 0.6, by where the extension begins"}, "Marcus's_barrier_eV": {"HSE06": 0.68, "DD-r²SCAN": 0.69, "HISS": 0.77, "r²SCAN": 0.48}, "emitted_light_eV": {"HSE06": 1.57, "DD-r²SCAN": 1.55, "HISS": 1.92, "r²SCAN": 1.15}, "its_width_at_0_K_eV": {"HSE06": 0.53, "DD-r²SCAN": 0.52}, "doubts_on_the_cross_section": "An attractive centre often captures much faster through its hydrogen-like states.", "direct_multiphonon_cross_section_at_300_K_cm²": {"HSE06": 6.9e-21, "DD-r²SCAN": 8.3e-21}, "its_range_among_the_hybrids_in_decades": 0.1, "in_HSE06": {"coupling_eV_per_u½Å": 0.006, "coupling_taken_at": "Sc_Ce(+2)", "Sommerfeld_factor_at_300_K": 20.0, "coefficient_at_300_K_cm³_per_s": 3.9e-14, "cross_section_cm²": {"150 K": 4.1e-22, "450 K": 7.3e-20}, "its_activation_energy_near_300_K_eV": 0.14}}, "hole_capture": {"reaction": "Sc_Ce(+1) + h⁺ → Sc_Ce(+2)", "centre": "repulsive", "energy_released_eV": {"HSE06": 0.64, "DD-r²SCAN": 0.72, "HISS": 1.1, "r²SCAN": 0.06}, "barrier_rests_on_an_extended_curve_in": "HSE06, DD-r²SCAN and r²SCAN", "barrier_on_the_curves_eV": {"HSE06": 0.04, "DD-r²SCAN": 0.01, "HISS": 0.0}, "Marcus's_barrier_eV": {"HSE06": 0.06, "DD-r²SCAN": 0.04, "HISS": 0.0, "r²SCAN": 0.19}, "absorbed_light_that_frees_the_carrier_eV": {"HSE06": 2.05, "DD-r²SCAN": 2.05, "HISS": 2.35, "r²SCAN": 1.08}, "direct_multiphonon_cross_section_at_300_K_cm²": {"HSE06": 1.4e-16, "DD-r²SCAN": 3e-16, "r²SCAN": 3.5e-19}, "its_range_among_the_hybrids_in_decades": 0.3, "in_HSE06": {"coupling_eV_per_u½Å": 0.021, "coupling_taken_at": "Sc_Ce(+2)", "Sommerfeld_factor_at_300_K": 0.048, "coefficient_at_300_K_cm³_per_s": 1.4e-09, "cross_section_cm²": {"150 K": 4.6e-17, "450 K": 2.1e-16}, "its_activation_energy_near_300_K_eV": 0.03}}, "agreement_between_methods": {"the_level_lies": {"in the gap's lower half": "HSE06, DD-r²SCAN, HISS and r²SCAN"}, "the_lower_barrier_on_the_curves_is": {"the hole's": "HSE06, DD-r²SCAN and HISS"}, "the_electron's_capture_is": {"inverted": "HSE06, DD-r²SCAN, HISS and r²SCAN"}, "the_hole's_capture_is": {"not inverted": "HSE06, DD-r²SCAN, HISS and r²SCAN"}, "range_of_λ_among_the_hybrids_as_percent_of_its_mean": 10}, "atoms_in_HSE06": {"orbital_that_takes_the_carrier": "By Löwdin's projections at x = 0.5 and one k-point, which can make like atoms differ, it has 41% on O8 (mostly p) and 32% on O6 (mostly p), and 3% on the half of the atoms that is furthest from the defect.", "bonds_and_near_distances_that_change_most_Å_from_+2_to_+1": ["O6–O8 2.21 → 2.78", "O6–Ce2 2.807 → 2.518", "O6–Ce4 2.617 → 2.361", "O5–O8 3.30 → 3.54", "O6–Sc1 2.201 → 2.414", "O6–O7 3.25 → 3.44", "O8–Sc1 2.570 → 2.763", "O8–Ce1 2.439 → 2.251", "O8–Ce3 2.448 → 2.276"], "columns": "atom | place at x = 0, in Å from the defect's middle | move to x = 1, in Å | moments at x = 0 and 1, in μB | Bader charges likewise", "nearest_atoms": ["Sc1 | 0.00 0.00 0.00 | 0.01 0.00 0.04 | -0.01 -0.01 | 2.19 2.19", "O1 | 1.34 1.34 -1.01 | 0.00 -0.01 0.01 | 0.00 0.00 | -1.29 -1.29", "O2 | -1.35 -1.34 -1.00 | 0.01 0.01 0.04 | 0.00 0.00 | -1.29 -1.30", "O3 | 1.34 -1.35 -1.01 | -0.01 0.01 0.00 | 0.00 0.00 | -1.29 -1.29", "O4 | -1.35 1.35 -1.01 | 0.01 -0.01 0.00 | 0.01 0.00 | -1.29 -1.29", "O5 | 1.06 0.96 1.68 | -0.06 0.07 0.01 | 0.83 0.80 | -0.82 -0.85", "O6 | -1.09 0.93 1.67 | -0.08 0.35 0.05 | 0.85 0.52 | -0.81 -0.99", "O7 | 1.33 -1.23 1.73 | -0.08 0.07 -0.03 | 0.54 0.52 | -0.97 -1.00", "O8 | -1.40 -1.25 1.75 | -0.10 -0.22 0.08 | 0.54 0.00 | -0.96 -1.24", "Ce1 | -2.75 -2.70 0.33 | 0.03 0.00 0.06 | 0.01 0.00 | 2.54 2.53", "Ce2 | -2.76 2.73 0.30 | 0.05 -0.01 0.03 | 0.01 0.02 | 2.53 2.53", "Ce3 | -0.01 -2.71 3.15 | -0.06 0.01 -0.04 | 0.01 0.01 | 2.54 2.53", "Ce4 | -0.01 2.75 3.20 | -0.03 0.00 -0.03 | 0.01 0.00 | 2.52 2.53", "O9 | -1.38 -3.97 1.74 | 0.02 -0.16 -0.01 | 0.02 0.00 | -1.25 -1.25"]}, "curves_in_HSE06": {"columns": "x | Q in u½Å | the cell's energy in eV above its own minimum, of Sc_Ce(+2) | of Sc_Ce(+1). Brackets mark a point that the curve leaves out, as one charge's electrons are changing their state there or before it, and a dash one that wasn't obtained.", "points": ["-1.27 | -3.93 | (1.655) | –", "-0.97 | -2.99 | 1.421 | –", "-0.69 | -2.13 | 0.645 | –", "-0.39 | -1.22 | 0.187 | (1.602)", "0.00 | 0.00 | 0.000 | 1.215", "0.25 | 0.77 | 0.058 | 0.684", "0.50 | 1.55 | 0.215 | 0.302", "0.75 | 2.32 | 0.443 | 0.075", "1.00 | 3.10 | (0.688) | 0.000", "1.34 | 4.15 | (0.851) | 0.142", "1.70 | 5.26 | – | 0.607", "2.05 | 6.37 | – | 1.408", "2.42 | 7.50 | – | 2.606"]}, "host_crystal": {"primitive_cell_Å": ["2.7188 -2.7188 0.0000", "-2.7188 0.0000 -2.7188", "2.7188 2.7188 0.0000"], "supercell_matrix": [[4, 3, 2], [2, 3, -1], [-2, 2, 1]], "nearest_image_Å": 12.8, "means_over_directions_in_r²SCAN": {"optical_permittivity": 6.87, "static_permittivity": 28.2, "mean_longitudinal_optical_phonon_meV": 67}, "masses_of_one_band_and_valley_in_HSE06": {"electron": {"density_of_states": 4.2, "harmonic_mean": 2.9}, "hole": {"density_of_states": 1.3, "harmonic_mean": 1.3}}}, "notes_on_the_results": {"notes_with_values_in_HSE06_unless_they_name_another_method": ["The search for starts, in HSE06 or r²SCAN, met a state well under its own lowest Sc_Ce(+2), at this charge or another, in which the host had rearranged further or another defect had formed. That state wasn't taken as a start.", "The search for starts, in HSE06 or r²SCAN, met a state well under its own lowest Sc_Ce(+1), at this charge or another, in which the host had rearranged further or another defect had formed. That state wasn't taken as a start.", "In HISS an atom ended over 0.25 Å from its start, so the values are for another structure than HSE06's.", "In HISS and r²SCAN the carrier changes its orbital on the defect between the minima. The curves keep to one orbital, so barriers beyond that change are less sure.", "In HISS a second electron changes its orbital between the two states, so a real capture probably passes through an excited state.", "In r²SCAN the range of the electron's barrier includes an extension from a point at which two orbitals seem to mix, which tends to be too high.", "With no defect, this host traps two holes in HSE06 as an O–O bond, and this level is little deeper than that, if at all. "]}, "run_times": ["HSE06 relaxation and search for lower electronic states in our DFT code, 3 runs (120 atoms): 37 to 47 s each on one H100.", "HSE06 in our DFT code: both charges' relaxations, the points of both curves, and the searches for lower electronic states (120 atoms): 270 s on one H100.", "HSE06 relaxation of the perfect supercell, and band edges in the primitive cell, in our DFT code (120 atoms): 16 s on one H100.", "HSE06 electron–phonon couplings with the band edges in our DFT code (120 atoms): 158 s on one H100.", "DD-r²SCAN in our DFT code: both charges' relaxations, the points of both curves, and the searches for lower electronic states (120 atoms): 321 s on one H100.", "DD-r²SCAN relaxation of the perfect supercell, and band edges in the primitive cell, in our DFT code (120 atoms): 19 s on one H100.", "HISS in our DFT code: both charges' relaxations, the points of both curves, and the searches for lower electronic states (120 atoms): 471 s on one H100.", "HISS relaxation of the perfect supercell, and band edges in the primitive cell, in our DFT code (120 atoms): 24 s on one H100.", "r²SCAN in our DFT code: both charges' relaxations, the points of both curves, and the searches for lower electronic states (120 atoms): 1,096 s on 32 vCPUs (AMD EPYC 9755).", "r²SCAN relaxation of the perfect supercell, and band edges in the primitive cell, in our DFT code (120 atoms): 23 s on 32 vCPUs (Intel Xeon)."]}